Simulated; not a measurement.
{"formula": "Rb2UI4F2", "space_group": "C2/m", "property": "refractive index and optical absorption", "method": {"name": "r²SCAN+U by independent particles, moved to HSE06's gap, without excitons, local fields, phonons or spin–orbit coupling", "program": "dft", "known_error": "We have no test on magnets, and in our tests on 54 other crystals with direct gaps over 1.2 eV, it missed the refractive index measured below the gap by 3% on average."}, "notes": ["In a magnet one shift for all transitions is crude, and those within an ion's own shell, which colour many such crystals, are missing. With uranium, spin–orbit coupling could lower the edge by anything from almost nothing to about 1.2 eV, and no value from this spectrum is corrected for that. If p, d or f levels of uranium and I form a band edge, spin–orbit coupling mixes them, which can brighten a weak or forbidden transition, though not one that parity forbids, and can shrink the spread between polarisations. r²SCAN+U misplaces the f levels of uranium, so the transitions from or to them are unreliable.", "Spin–orbit coupling, which is left out, splits a partly filled f shell, and may change the gap and this spectrum markedly.", "The onsets share the error of HSE06's gap. We have no test on such magnets, and in our tests on four magnetic dioxides of actinides HSE06 missed the measured gap by 0.3 eV on average.", "Coordinates of k are in the reciprocal axes of the conventional cell.", "The remaining notes are on the crystal's structure and ground state.", "The ground state's moments on uranium are the spins alone, without the orbital moments that spin–orbit coupling brings. The real moments on uranium, and their order, may be quite different, or they may vanish.", "In our tests on UO₂, CeO₂ and CeF₃, the gap in r²SCAN+U was about 1 to 3 eV too narrow (against the measured gaps in Chen and Kaltsoyannis, J. Phys. Chem. C 126, 11426, 2022; Lukens et al., Chemical Science, 2023; and Itoh et al., Journal of Luminescence, 2009).", "With spin–orbit coupling a gap in r²SCAN+U is usually too narrow, so it needn't be nearer the real one than the gap without.", "r²SCAN+U can choose the wrong magnetic order, or give one to a crystal that really has none."], "caution": "Some of these results are doubtful; see the notes after them.", "values": {"refractive_index_at_long_wavelengths": 1.76, "electronic_permittivity": 3.1, "refractive_index_at_589_nm": 1.8, "refractive_index_at_589_nm_by_polarisation": {"at 43° from c": 1.71, "at 42° from a": 1.83, "along b": 1.85}, "birefringence_at_long_wavelengths": 0.127, "birefringence_at_589_nm": 0.149, "abbe_number": 27, "onset_of_direct_absorption_at_1_per_μm_eV": 3.97, "onset_above_band_gap_eV": 0.65, "onset_of_direct_absorption_at_10_per_μm_eV": 4.64, "direct_absorption_at_589_nm_per_μm": 0, "efficiency_of_an_ideal_solar_cell_0.5_μm_thick_by_direct_absorption_percent": 0.2}, "structure": {"cell": {"a": 12.941, "b": 8.693, "c": 6.319, "beta": 90.11}, "sites": [["Rb", "4i", 0.3536, 0, 0.744], ["U", "2a", 0, 0, 0], ["I", "8j", 0.1178, 0.2565, 0.7574], ["F", "4i", 0.1176, 0, 0.2147]], "relaxed_in": "r²SCAN+U (U = 1 eV on uranium)", "starting_structure": "a calculated one from the Alexandria database"}, "ground_state": {"method": "r²SCAN+U", "program": "dft", "energy_above_hull_meV_per_atom": 52, "magnetic_order": "ferromagnetic", "kind_of_order_is_decided_in_this_method": false}, "notes_on_the_results": {"notes": ["Every transition is moved up by 1.24 eV, which makes the least direct gap 3.36 eV, as in HSE06. The band gap in HSE06 is 3.32 eV, and without phonons nothing is absorbed between the two.", "The transition across r²SCAN+U's least direct gap, at the zone-boundary point k = (0, 0, 0.5), is forbidden or nearly so: its Kane energy 2|p|²/m is under 0.01 eV. The first transition at that point whose mean Kane energy is 1 eV or more lies 2.08 eV higher.", "Direct absorption that is under 1 per μm, but can still matter in a thick piece, begins at the least direct gap of 3.36 eV.", "Some polarisation reaches 1 per μm at 3.93 eV, but from 4.25 to 4.41 eV none does, and only at 4.67 eV do they all. The first polarisation lies along b and the last at 43° from c, 90° apart. In between, the strongest absorption falls back to 0.39 per μm, at 4.34 eV.", "Up to 10 eV, the mean ε₂, smoothed by 0.1 eV, has peaks of 0.95 at 4.8 eV, 2.3 at 6.2 eV and 6.5 at 8.5 eV.", "A weaker band lies below the main absorption, and the onset at 1 per μm may be either's.", "The remaining notes are on the crystal's structure and ground state.", "The magnetic order is undecided, since the lowest states are too close to rank with confidence.", "The gap depends on the order: in r²SCAN+U and on the same k-points, another state, with opposed spins and no net moment, has a gap that is 0.09 eV wider."]}, "run_times": {"this_property": ["HSE06 single point with band energies (9 atoms, 36 k-points, bands at 3 k-points, spin-polarised): 5.9 min on 16 vCPUs (Intel Xeon).", "HSE06 single point with band energies (9 atoms, 36 k-points, bands at 3 k-points, spin-polarised): 5.6 min on 32 vCPUs (Intel Xeon).", "PBEsol+U single point, 2 runs (9 atoms, 9 k-points, spin-polarised): 11 to 35 s each on 4 vCPUs (Intel Xeon).", "PBEsol+U search for the lowest filling of the orbitals (9 atoms, 9 k-points, spin-polarised, light settings): 46 s on 4 vCPUs (Intel Xeon).", "r²SCAN+U single point with independent-particle optics, 2 runs (9 atoms, 144 k-points, spin-polarised): 65 s (1 k-point for the optics, 32 empty bands) and 12 min (72 empty bands, k·p interpolation between the k-points) on 16 vCPUs (Intel Xeon).", "Together these used 8.1 vCPU-hours."]}}